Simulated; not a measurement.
{"formula": "ScTi2Pd2In3", "space_group": "Amm2", "property": "relaxed structure and formation energy", "method": {"name": "r²SCAN", "program": "dft", "known_error": "On alloys and other crystals with few anions or none in our tests, it missed measured formation enthalpies by 0.05 eV per atom and volumes by 1.5% on average. Its competing phases and elements may have used any of our builds. Put on one zero, their energies agreed within 0.13 meV per atom in nine of ten, but about one magnetic run in fifty ended in another state."}, "notes": ["A learned potential took the relaxation's first steps, and DFT finished it. No distortion of lower symmetry was looked for, except any that an order of spins or orbitals brings, so the crystal may be unstable against one.", "The hull is built from a list of measured and predicted phases of these elements, in the same method. Most of those were relaxed by a learned potential and then loosely by DFT, which in a few left the potential's cell as it was.", "In our tests the cohesive energies of 22 transition metals missed by 0.4 eV per atom on average, and a compound carries its elements' errors in proportion.", "The states at the Fermi level are averaged over about 0.1 eV.", "A label such as In1 counts that element's sites, in the structure's order.", "Our list of phases has no other structure of this formula, so none was compared.", "r²SCAN can give a metal moments that are too large, or that the real one lacks, and can choose the wrong order."], "structure": {"cell": {"a": 3.151, "b": 12.81, "c": 7.453}, "sites": [["Sc", "2a", 0, 0, 0], ["Ti", "4d", 0, 0.2037, 0.3789], ["Pd", "4e", 0.5, 0.1679, 0.0843], ["In", "2b", 0.5, 0, 0.3536], ["In", "4e", 0.5, 0.1218, 0.7022]], "relaxed_in": "r²SCAN", "before_relaxation": {"source": "a calculated one from the Open Quantum Materials Database", "space_group": "Amm2", "cell": {"a": 3.168, "b": 12.869, "c": 7.456}, "sites": [["Sc", "2a", 0, 0, 0], ["Ti", "4d", 0, 0.2042, 0.3792], ["Pd", "4e", 0.5, 0.1688, 0.0856], ["In", "2b", 0.5, 0, 0.3536], ["In", "4e", 0.5, 0.1218, 0.7029]]}}, "values": {"formation_energy_eV_per_atom": -0.539, "energy_above_hull_meV_per_atom": 33, "cohesive_energy_eV_per_atom": 4.14, "band_gap_eV": 0.0, "states_at_fermi_level_per_eV_per_atom": 0.64, "unenhanced_sommerfeld_coefficient_mJ_per_K2_per_mol_of_atoms": 1.5, "density_g_per_cm3": 7.71, "volume_Å3_per_atom": 18.8, "magnetic_order": "antiferromagnetic", "kind_of_order_is_decided_in_this_method": true, "net_moment_μB_per_formula_unit": 0.0, "dimensions_of_bonding": 3, "is_polar": true, "nearest_neighbours_Å": {"Sc–Pd": 2.74, "Ti–Pd": 2.74, "Pd–In": 2.83}, "neighbours": {"Sc": "4 Pd at 2.74 Å, 6 In (2 at 3.07 and 4 at 3.14 Å) and 2 Sc at 3.15 Å", "Ti": "4 Pd at 2.74 Å, 6 In (2 at 3.03, 2 at 3.05 and 2 at 3.06 Å) and 2 Ti at 3.15 Å", "Pd": "2 Sc at 2.74 Å, 4 Ti at 2.74 Å, 3 In (1 at 2.83, 1 at 2.91 and 1 at 2.94 Å) and 2 Pd at 3.15 Å", "In1": "2 Pd at 2.94 Å, 4 In (2 at 3.03 and 2 at 3.15 Å), 4 Ti at 3.05 Å and 2 Sc at 3.07 Å", "In2": "2 Pd at 2.83 and 2.91 Å, 4 In (1 at 3.03, 1 at 3.12 and 2 at 3.15 Å), 4 Ti (2 at 3.03 and 2 at 3.06 Å) and 2 Sc at 3.14 Å"}, "shortest_distances_of_other_pairs_Å": {"Sc–Ti": 3.85}, "lowest_mixture_of_other_formulas": [{"formula": "TiIn", "space_group": "P4/mmm", "share_of_atoms": 0.5, "formation_energy_eV_per_atom": -0.263, "structure_is_from": "the Materials Project"}, {"formula": "ScPd2In", "space_group": "Fm-3m", "share_of_atoms": 0.5, "formation_energy_eV_per_atom": -0.882, "structure_is_from": "the Materials Project"}], "energy_above_that_mixture_meV_per_atom": 33}, "notes_on_the_results": {"notes": ["The formation energy is relative to hcp Sc (ferromagnetic in r²SCAN, unlike the real metal; the moments lower that metal by about 40 meV per Sc atom), ω-Ti (lower in r²SCAN than its usual form), fcc Pd (ferromagnetic in r²SCAN, unlike the real metal; the moments lower that metal by about 10 meV per Pd atom) and tetragonal In."]}, "run_times": {"relaxation_and_ground_state": ["The learned potential PET-MAD, first guess at the structure, which DFT may not use (8 atoms): 14 s on 4 vCPUs (AMD EPYC).", "r²SCAN single point, 7 runs (8 atoms): from 11 s (63 k-points, spin-polarised) to 37 s (336 k-points, spin-polarised, light settings) on 4 vCPUs (AMD EPYC), summing to 2.6 min.", "r²SCAN single point, 12 runs (spin-polarised): from 12 s (8 atoms, 288 k-points, light settings) to 58 s (32 atoms, 96 k-points, light settings) on 16 vCPUs (AMD EPYC), summing to 6.1 min.", "r²SCAN relaxation, 2 runs (8 atoms, spin-polarised): 25 s (240 k-points, 6 steps) and 38 s (576 k-points, 3 steps) on 16 vCPUs (AMD EPYC).", "r²SCAN single point with band energies (8 atoms, 576 k-points, bands at 424 k-points, spin-polarised): 54 s on 16 vCPUs (AMD EPYC).", "Together these used 2.3 vCPU-hours."]}}